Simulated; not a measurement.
{"material": "amorphous SiO₂/largely crystalline HfO₂ with an oxide layer of 50% Be and 50% Sn", "family": "dipole layers between amorphous silica and largely crystalline hafnia", "design": {"dopant": "Sn", "codopant": "Be", "share": 50}, "added_cations_1e14_per_cm2": {"Be": 3.63, "Sn": 3.63}, "method": "Learned potentials made this structure. NEP89 quenched the two films, and PET-MAD relaxed them, and then, with every mass set to 25 u, melted the middle of the stack at 5000 K, held it at 3200 K for 4.5 ps, cooled it to 1400 K in 9 ps and then to 100 K, and relaxed it. r²SCAN at 500 eV (PAW, Γ point, dipole correction) then relaxed it for up to 12 steps, towards 0.12 eV/Å. Atoms tagged 0 stayed where the potentials put them, and those tagged 2 moved as one body. The undoped stacks' and crystalline oxides' values were calculated beforehand in the DFT code, with the same PAW files. A threshold shift is the vacuum step of a blank, which is the same stack with a layer of HfO₂, less this stack's.", "check_against_measurements": "This method missed its check: for six elements, differences between mean shifts were 0.32 V off, where 0.25 was allowed and predicting no change gives 0.44. That supports a large change's direction, and not its size. The other quantities are unchecked. No measured shift was compared for Be. No measured shift was compared for Sn.", "limits": "There is no silicon channel, gate metal or fixed charge, and the layer was put at the interface by hand. The potentials have no explicit long-range electrostatics. PET-MAD's energies favour large dipoles more than r²SCAN's do, so it probably exaggerates differences between layers. The slab's free faces can set its gap. The melt's height is fixed by an assumed volume for each oxide, which the added thickness mostly repeats.", "note": "This is one small glass. Its step scatters from glass to glass by 0.6 to 1.2 V, depending on the layer, so only the mean of many is a prediction. A state's shares are as the DFT code divides it among the atoms, and another division would give other shares.", "zero_of_the_shifts": "The blank only adds HfO₂ to HfO₂, which should shift nothing, yet its vacuum step lies 0.26 ± 0.05 V from that of the stack with no layer, for an unknown cause. So the zero of these shifts is unsure by about that much, and those from the blank were mostly more negative than the measured ones.", "threshold_shift_of_all_cells_V": {"mean": -0.002, "standard_error": 0.074, "cells": 120, "mean_from_the_stack_with_no_layer": 0.257}, "r2SCAN": {"vacuum_step_hafnia_less_silica_eV": -0.912, "slab_gap_eV": 3.156, "highest_filled_state_shares": {"O": 0.96, "Si": 0.0, "Hf": 0.04, "Be": 0.0, "Sn": 0.0}, "lowest_empty_state_shares": {"O": 0.57, "Si": 0.03, "Hf": 0.08, "Be": 0.02, "Sn": 0.3}, "threshold_shift_V": -0.383, "largest_force_left_eV_per_angstrom": 0.118, "dopants": {"Be": {"effective_coordination_number": 3.2, "oxygen_bond_angstrom": 1.6, "share_of_its_oxygens_on_Si": 0.25, "share_of_its_oxygens_on_Hf": 0.92}, "Sn": {"effective_coordination_number": 4.88, "oxygen_bond_angstrom": 2.026, "share_of_its_oxygens_on_Si": 0.35, "share_of_its_oxygens_on_Hf": 0.76}}, "Si_O_Si_bridges": 42, "oxygens_on_one_Si": 12, "O_O_bonds": 0}, "structure_from_the_learned_potentials": {"cell_angstrom": [10.5, 10.5, 29.0], "elements": "O O Si O O O O Si O O O Si O O O Si O Si Si O O O O O O O Si O Si Si O O O Si O O Si O Si O Si O O O O Si O O Si O Si O O O O Si O O Si O O Si Si O O Si Si O Si Si O O O O Hf O O O O O O O O O Hf Hf O Hf Hf O O Hf O Hf O O O Hf O Hf Hf O O O O O O Hf Hf O O O Hf Hf O O Hf O Hf O O Hf O O O Hf O O O O Hf Hf O Hf O O O Hf O O O O Hf Hf O O O Be O Be Be O O O O O O O Sn Be Sn Sn Sn O", "tags": "10001001100001100100101100100110101011111001100111110011100001001111001122121112221222121112211211212121222122111212121122221221111222112111212111111111111111111111", "positions_angstrom": [[6.455, 9.361, 10.08], [10.329, 9.98, 5.725], [3.38, 1.358, 6.428], [6.757, 5.049, 8.622], [0.859, 9.44, 10.173], [6.169, 8.656, 5.925], [4.841, 9.188, 8.107], [4.116, 7.05, 11.078], [2.571, 5.839, 14.033], [3.032, 5.545, 5.5], [8.821, 7.913, 5.801], [7.364, 7.682, 6.468], [7.902, 3.769, 6.653], [8.141, 7.598, 10.661], [2.925, 2.352, 10.571], [0.332, 0.782, 6.544], [10.494, 8.426, 7.833], [4.06, 2.112, 9.46], [10.331, 9.633, 8.923], [9.469, 2.91, 8.649], [8.814, 3.806, 10.967], [4.723, 3.605, 9.249], [4.84, 6.215, 9.877], [4.798, 0.742, 9.984], [10.488, 4.592, 6.945], [1.016, 7.548, 5.534], [10.085, 3.523, 10.0], [3.54, 8.05, 6.162], [9.413, 3.357, 7.089], [8.877, 6.055, 14.073], [1.713, 1.25, 14.802], [0.295, 0.471, 8.147], [0.389, 2.455, 10.914], [10.304, 8.426, 6.203], [4.888, 6.673, 12.438], [1.853, 0.997, 6.108], [0.781, 9.666, 11.768], [8.363, 7.48, 13.343], [1.775, 2.146, 11.645], [6.916, 2.557, 12.767], [1.959, 2.858, 14.616], [9.912, 2.078, 6.221], [6.963, 6.157, 6.165], [6.355, 4.494, 11.198], [0.693, 4.626, 9.428], [3.625, 4.202, 6.266], [1.872, 6.428, 7.666], [6.271, 7.396, 15.144], [7.691, 8.589, 9.469], [4.059, 8.658, 10.626], [5.662, 4.83, 9.784], [1.613, 0.556, 12.141], [3.558, 1.579, 8.035], [3.666, 2.724, 5.577], [4.577, 0.959, 13.311], [4.941, 9.644, 9.672], [7.1, 0.126, 13.713], [4.324, 0.111, 5.961], [2.386, 6.914, 6.182], [5.187, 4.408, 6.634], [7.48, 7.823, 8.068], [9.101, 7.851, 11.923], [4.714, 9.126, 6.506], [2.556, 3.998, 7.49], [9.715, 9.372, 12.13], [7.59, 3.888, 12.044], [6.117, 1.423, 13.681], [2.106, 2.997, 12.973], [6.7, 4.818, 7.011], [1.29, 4.928, 7.901], [5.807, 2.12, 15.199], [8.807, 9.755, 9.346], [6.371, 5.741, 23.436], [1.121, 8.495, 21.675], [3.114, 3.005, 17.962], [1.113, 5.767, 21.484], [0.848, 3.869, 15.143], [1.687, 1.521, 17.472], [4.524, 9.238, 18.18], [4.625, 8.497, 21.663], [4.624, 0.522, 21.478], [6.371, 0.491, 23.431], [6.703, 2.051, 18.996], [2.869, 5.742, 23.43], [9.874, 9.615, 21.973], [8.119, 1.778, 23.068], [2.796, 9.913, 15.897], [8.12, 7.027, 23.065], [1.083, 0.579, 19.284], [2.965, 1.914, 19.605], [2.914, 4.598, 19.798], [4.621, 1.78, 23.062], [4.62, 3.245, 21.673], [4.463, 0.478, 19.354], [6.326, 4.559, 19.926], [9.871, 8.18, 23.5], [4.503, 1.449, 17.508], [8.207, 0.838, 19.422], [6.369, 8.182, 23.487], [4.665, 5.848, 19.3], [4.621, 7.032, 23.057], [7.469, 4.511, 17.817], [6.369, 2.932, 23.497], [9.08, 8.878, 15.783], [1.117, 3.242, 21.672], [9.868, 5.738, 23.436], [8.127, 8.492, 21.675], [9.703, 8.63, 17.654], [9.866, 4.362, 21.965], [9.868, 2.93, 23.493], [2.992, 6.989, 16.103], [9.876, 5.098, 19.71], [7.972, 5.752, 19.384], [2.867, 4.363, 21.965], [9.976, 9.673, 19.781], [2.874, 8.181, 23.486], [3.088, 10.216, 13.883], [9.874, 0.489, 23.444], [1.331, 5.69, 15.885], [1.08, 9.474, 17.777], [2.868, 2.931, 23.492], [2.874, 9.614, 21.961], [8.126, 0.516, 21.487], [4.622, 5.767, 21.48], [2.883, 7.034, 18.948], [1.119, 1.778, 23.064], [2.875, 0.49, 23.429], [9.927, 1.75, 19.263], [6.318, 7.141, 19.822], [6.311, 9.966, 19.853], [6.618, 5.636, 16.384], [6.371, 4.363, 21.967], [8.117, 3.238, 21.673], [1.118, 7.029, 23.064], [1.751, 4.568, 17.559], [1.668, 8.758, 12.818], [8.118, 5.766, 21.483], [1.273, 5.711, 19.184], [6.157, 10.08, 16.363], [2.799, 9.9, 19.853], [1.116, 0.52, 21.483], [0.476, 6.824, 17.469], [6.377, 9.614, 21.962], [6.441, 8.567, 18.355], [5.289, 4.904, 15.052], [8.413, 5.839, 15.567], [4.863, 4.157, 17.986], [1.913, 0.655, 16.249], [10.288, 6.802, 11.627], [6.345, 3.541, 18.637], [4.807, 3.419, 15.228], [5.463, 6.774, 17.571], [0.023, 6.27, 14.23], [3.314, 3.183, 15.503], [8.234, 4.857, 13.181], [8.105, 9.861, 18.046], [8.197, 7.266, 18.064], [2.579, 6.542, 11.119], [7.27, 9.151, 15.012], [5.521, 1.002, 16.42], [1.426, 6.682, 12.672], [2.84, 8.482, 17.456], [4.413, 6.772, 14.381], [4.167, 8.691, 13.995]]}, "structure_after_r2SCAN": {"cell_angstrom": [10.5, 10.5, 29.0], "elements": "O O Si O O O O Si O O O Si O O O Si O Si Si O O O O O O O Si O Si Si O O O Si O O Si O Si O Si O O O O Si O O Si O Si O O O O Si O O Si O O Si Si O O Si Si O Si Si O O O O Hf O O O O O O O O O Hf Hf O Hf Hf O O Hf O Hf O O O Hf O Hf Hf O O O O O O Hf Hf O O O Hf Hf O O Hf O Hf O O Hf O O O Hf O O O O Hf Hf O Hf O O O Hf O O O O Hf Hf O O O Be O Be Be O O O O O O O Sn Be Sn Sn Sn O", "tags": "10001001100001100100101100100110101011111001100111110011100001001111001122121112221222121112211211212121222122111212121122221221111222112111212111111111111111111111", "positions_angstrom": [[6.442, 9.406, 10.059], [10.329, 9.98, 5.725], [3.38, 1.358, 6.428], [6.757, 5.049, 8.622], [0.864, 9.455, 10.166], [6.169, 8.656, 5.925], [4.841, 9.188, 8.107], [4.073, 7.075, 10.979], [2.603, 5.962, 13.973], [3.032, 5.545, 5.5], [8.821, 7.913, 5.801], [7.364, 7.682, 6.468], [7.902, 3.769, 6.653], [8.111, 7.643, 10.66], [2.865, 2.396, 10.527], [0.332, 0.782, 6.544], [10.494, 8.426, 7.833], [4.035, 2.13, 9.46], [10.331, 9.633, 8.923], [9.469, 2.91, 8.649], [8.807, 3.958, 10.904], [4.723, 3.605, 9.249], [4.786, 6.229, 9.778], [4.767, 0.765, 9.993], [10.488, 4.592, 6.945], [1.016, 7.548, 5.534], [10.072, 3.569, 9.985], [3.54, 8.05, 6.162], [9.413, 3.357, 7.089], [8.891, 6.15, 14.051], [1.685, 1.309, 14.798], [0.295, 0.471, 8.147], [0.333, 2.511, 10.948], [10.304, 8.426, 6.203], [4.883, 6.727, 12.318], [1.853, 0.997, 6.108], [0.784, 9.722, 11.756], [8.383, 7.584, 13.318], [1.743, 2.207, 11.634], [7.0, 2.628, 12.668], [1.97, 2.914, 14.611], [9.912, 2.078, 6.221], [6.963, 6.157, 6.165], [6.332, 4.584, 11.187], [0.7, 4.641, 9.422], [3.625, 4.202, 6.266], [1.872, 6.428, 7.666], [6.284, 7.478, 14.994], [7.672, 8.619, 9.456], [4.012, 8.68, 10.558], [5.638, 4.858, 9.762], [1.609, 0.613, 12.106], [3.558, 1.579, 8.035], [3.666, 2.724, 5.577], [4.635, 1.09, 13.171], [4.924, 9.674, 9.657], [7.132, 0.176, 13.573], [4.324, 0.111, 5.961], [2.386, 6.914, 6.182], [5.187, 4.408, 6.634], [7.48, 7.823, 8.068], [9.104, 7.927, 11.885], [4.714, 9.126, 6.506], [2.556, 3.998, 7.49], [9.71, 9.45, 12.093], [7.604, 4.004, 11.997], [6.185, 1.498, 13.554], [2.097, 3.048, 12.956], [6.7, 4.818, 7.011], [1.29, 4.928, 7.901], [5.891, 2.201, 15.061], [8.802, 9.77, 9.327], [6.578, 6.026, 23.304], [1.328, 8.78, 21.543], [3.335, 3.221, 17.815], [1.32, 6.052, 21.352], [0.932, 4.001, 15.139], [1.901, 1.778, 17.375], [4.734, 9.453, 18.124], [4.832, 8.782, 21.531], [4.831, 0.807, 21.346], [6.579, 0.776, 23.299], [6.901, 2.34, 18.886], [3.076, 6.027, 23.297], [10.081, 9.9, 21.84], [8.327, 2.063, 22.936], [3.143, 10.165, 15.819], [8.327, 7.312, 22.933], [1.271, 0.865, 19.169], [3.209, 2.194, 19.488], [3.149, 4.881, 19.67], [4.828, 2.065, 22.93], [4.827, 3.53, 21.541], [4.666, 0.719, 19.237], [6.494, 4.832, 19.793], [10.078, 8.465, 23.368], [4.731, 1.659, 17.399], [8.396, 1.14, 19.29], [6.576, 8.467, 23.355], [4.876, 6.136, 19.198], [4.828, 7.317, 22.925], [7.67, 4.762, 17.718], [6.576, 3.217, 23.364], [9.152, 9.004, 15.656], [1.324, 3.528, 21.54], [10.075, 6.023, 23.304], [8.334, 8.777, 21.543], [9.891, 8.931, 17.501], [10.073, 4.647, 21.833], [10.075, 3.215, 23.361], [3.118, 7.189, 15.986], [10.085, 5.331, 19.6], [8.195, 6.004, 19.25], [3.075, 4.648, 21.833], [10.245, 9.923, 19.6], [3.082, 8.466, 23.354], [3.166, 10.359, 13.804], [10.082, 0.774, 23.312], [1.431, 5.858, 15.814], [1.293, 9.819, 17.436], [3.076, 3.216, 23.36], [3.081, 9.899, 21.829], [8.334, 0.801, 21.355], [4.829, 6.052, 21.348], [3.071, 7.305, 18.824], [1.326, 2.063, 22.932], [3.083, 0.775, 23.297], [10.13, 2.032, 19.178], [6.508, 7.412, 19.707], [6.547, 10.252, 19.719], [6.566, 5.708, 16.301], [6.578, 4.648, 21.835], [8.325, 3.524, 21.54], [1.325, 7.314, 22.932], [1.956, 4.796, 17.461], [1.659, 8.814, 12.801], [8.326, 6.051, 21.351], [1.478, 5.958, 19.07], [6.321, 10.176, 16.259], [2.963, 10.164, 19.7], [1.324, 0.805, 21.351], [0.663, 7.067, 17.38], [6.585, 9.9, 21.83], [6.684, 8.844, 18.242], [5.306, 4.987, 14.885], [8.394, 5.975, 15.532], [5.108, 4.445, 17.747], [1.977, 0.696, 16.265], [10.28, 6.876, 11.581], [6.572, 3.82, 18.518], [4.863, 3.492, 15.052], [5.679, 7.038, 17.466], [0.037, 6.348, 14.184], [3.39, 3.236, 15.4], [8.249, 4.964, 13.142], [8.334, 10.19, 17.893], [8.478, 7.598, 18.085], [2.542, 6.557, 11.051], [7.347, 9.199, 14.862], [5.667, 1.104, 16.291], [1.422, 6.76, 12.617], [3.068, 8.711, 17.328], [4.453, 6.899, 14.247], [4.202, 8.813, 13.795]]}, "run_times": ["melt and quench of 2 cells with the learned potential PET-MAD, 64 runs (164 atoms): 2,167 to 7,486 s each on 4 vCPUs (AMD EPYC, Intel Xeon).", "r²SCAN relaxation, 128 runs (164 atoms): 135 to 988 s each on 16 vCPUs (AMD EPYC, Intel Xeon).", "HSE06 single point, 4 runs (164 atoms): 730 to 1,393 s each on 16 vCPUs (AMD EPYC, Intel Xeon)."]}